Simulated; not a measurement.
{"formula": "C14H16CuN2O6", "space_group": "P2_1/c", "property": "band gap", "method": {"name": "HSE06, without phonons or spin–orbit coupling", "program": "dft", "known_error": "In our tests on nine magnetic oxides of copper, HSE06's gap was always wider than the measured one, by 1.4 eV on average."}, "notes": ["Excitations within a partly filled d shell can absorb light far below this gap.", "Coordinates of k are in the reciprocal axes of the conventional cell.", "The remaining notes are on the crystal's structure and ground state.", "r²SCAN binds monovalent Cu in oxides too weakly against divalent Cu and the metal, by about 0.1 eV for each Cu atom in our test against measurement. So it makes Cu₂O unstable against CuO and Cu, though the real one is stable.", "r²SCAN+rVV10 can choose the wrong magnetic order, or give one to a crystal that really has none."], "caution": "The crystal's structure or ground state is in some doubt; see the notes after the results.", "structure": {"cell": {"a": 9, "b": 8.404, "c": 11.555, "beta": 126.73}, "sites": [["N", "4e", 0.2471, 0.0674, 0.0545], ["H", "4e", 0.0258, 0.1454, 0.2073], ["H", "4e", 0.1046, 0.5134, 0.8021], ["H", "4e", 0.1287, 0.1755, 0.8581], ["H", "4e", 0.158, 0.0288, 0.6367], ["H", "4e", 0.2901, 0.0431, 0.5697], ["H", "4e", 0.279, 0.7057, 0.3404], ["H", "4e", 0.3847, 0.5335, 0.7561], ["H", "4e", 0.4281, 0.2287, 0.4173], ["Cu", "2a", 0, 0, 0], ["C", "4e", 0.1463, 0.6787, 0.0266], ["C", "4e", 0.2535, 0.5356, 0.1242], ["C", "4e", 0.2584, 0.1508, 0.9616], ["C", "4e", 0.403, 0.0333, 0.1853], ["C", "4e", 0.4119, 0.6668, 0.3693], ["C", "4e", 0.4226, 0.5803, 0.2713], ["C", "4e", 0.4267, 0.2031, -0.0038], ["O", "4e", 0.1068, 0.6812, 0.9024], ["O", "4e", 0.1162, 0.0597, 0.2422], ["O", "4e", 0.1023, 0.7165, 0.5795]], "relaxed_in": "r²SCAN+rVV10", "starting_structure": "a measured one from the Crystallography Open Database"}, "values": {"band_gap_eV": 4.18, "gap_type": "indirect", "valence_top_at": "Γ", "conduction_bottom_at": "zone-boundary point k = (0, 0, 0.5)", "least_direct_gap_eV": 4.22, "least_direct_gap_at": "Γ", "sizes_of_the_largest_moments_within_atomic_spheres_μB": {"Cu": 0.75}}, "ground_state": {"method": "r²SCAN+rVV10", "program": "dft", "energy_above_hull_meV_per_atom": 173, "band_gap_eV": 1.73, "magnetic_order": "antiferromagnetic", "kind_of_order_is_decided_in_this_method": false}, "notes_on_the_results": {"notes": ["The remaining notes are on the crystal's structure and ground state.", "The magnetic order is undecided, since the lowest states are too close to rank with confidence. The spins lie 7.1 Å or more apart and hardly couple, so they would be paramagnetic at all but the lowest temperatures."]}, "run_times": {"this_property": ["HSE06 single point with band energies (78 atoms, 12 k-points, bands at 6 k-points, spin-polarised): 73 s on 32 vCPUs (AMD EPYC)."]}}